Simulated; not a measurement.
{"formula": "Ag2Au2Ge", "space_group": "C2/m", "property": "Bader charges", "method": {"name": "r²SCAN, with Bader's analysis of the density", "program": "our DFT code", "known_error": "In our tests on over 100 crystals, our DFT code's and VASP's mean charges of an element differed by 0.01 e in the median, and by about 0.3 e at most, in perchlorates, where our DFT code's match a calculation with all the electrons."}, "notes": ["Sites are numbered by element in the order of the structure's list, and are given only where an element's atoms differ by 0.05 e or more.", "A Bader charge is not an oxidation state: in a salt it's usually smaller, and in an alloy it also counts how the atoms share the space.", "Our own script averages the atoms' charges, and gives any maximum of the density on a bond between two like atoms of a non-metal or metalloid to those atoms.", "Electrons between the atoms, as in an electride, count as an atom's unless the density has a maximum there.", "The values leave out spin–orbit coupling."], "values": {"mean_charges_e": {"Ag": 0.17, "Au": -0.33, "Ge": 0.33}, "charges_of_unlike_sites_e": {"Ag1": 0.19, "Ag2": 0.14}, "mean_basin_volumes_Å3": {"Ag": 16.7, "Au": 19.6, "Ge": 16.1}}, "structure": {"cell": {"a": 9.317, "b": 4.461, "c": 8.597, "beta": 97.25}, "sites": [["Ag", "4i", 0.044, 0, 0.3465], ["Ag", "4i", 0.1584, 0, 0.0341], ["Au", "4i", 0.3493, 0, 0.4352], ["Au", "4i", 0.4691, 0, 0.1496], ["Ge", "4i", 0.256, 0, 0.7259]], "relaxed_in": "r²SCAN", "starting_structure": "a calculated one from the Alexandria database"}, "ground_state": {"method": "r²SCAN", "program": "our DFT code", "energy_above_hull_meV_per_atom": 128, "magnetic_order": "none"}, "run_times": {"this_property": ["Our DFT code, r²SCAN single point with Bader charges (10 atoms, 540 k-points): 25 s on 16 vCPUs (Intel Xeon)."]}}